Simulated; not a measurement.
{"material": "amorphous Ti₀.₆Si₀.₄O₂ on SiGe", "family": "amorphous insulators on silicon, germanium and other cubic channels", "design": {"channel": "SiGe", "host": "Ti", "guest": "Si", "share": 0.4, "nitrogen": 0}, "what": "one cell of amorphous Ti₀.₆Si₀.₄O₂", "formula": "Ti21O70Si14", "method": "Quenched from the melt with the learned potential PET-MAD, which also gave the vibrations, and relaxed with its cell in r²SCAN (our DFT code). The gap with vibrations is from one snapshot, so its difference from the gap at rest is noisy. A gap is at Γ. It passes over one filled level for every 20 anions, and up to as many empty ones that are spread over fewer than ten atoms. The optical permittivity is from r²SCAN in VASP.", "check_against_measurements": {"summary": "This method failed its check, against internal photoemission from one group on 12 channels and photoemission from seven groups on silicon. Between channels, a change in the insulator's conduction edge over the channel's valence edge was 0.68 eV off (root mean square), where 0.5 was allowed and predicting no change gives 0.70. A change of insulator was 0.69 eV off for electrons, against 0.64, and 0.87 for holes, against 0.92. Without silica, both were about twice as far off as predicting no change. Against internal photoemission, the conduction edges of insulators other than silica lay 0.5 eV too low on silicon, on average, and 0.5 eV too high on germanium. Barriers for holes were 0.7 eV too high on average, and Al₂O₃'s and HfO₂'s on silicon 0.9 to 2.3 eV too high. Nine of the alloy channels weren't compared, SiGe among them. The channel's gap, which the barrier for electrons subtracts, is unchecked, as are the density, the permittivity and the bonds.", "properties": {}}, "caveats": ["By our own rule, a cell is partly crystallised if its cations' strongest Bragg peak is over half a perfect crystal's. Glassy ones have 0.15 to 0.4 of it, and some lie between.", "The hybrid's gaps of these glasses can miss those of real films by about 2 eV either way. Silica's is 9.9 eV against a measured 8.9 (Afanas'ev and Stesmans, 2000)."], "quench_ps": 13.8, "partly_crystallised": false, "density_g_cm3": 2.5, "optical_permittivity_zz": 3.046, "gap_ev": {"r2scan": 3.782, "hse06": 5.032, "dielectric_dependent_pbe0": 6.604, "dielectric_dependent_pbe0_with_vibrations": 6.548}, "cations": {"Si": {"anions_around": 4.0, "median_bond_angstrom": 1.622}, "Ti": {"anions_around": 4.524, "median_bond_angstrom": 1.824}}, "largest_force_left_ev_angstrom": 0.016, "structure_from_learned_potential": {"lattice_angstrom": [[11.837, 0.0, 0.0], [0.0, 11.837, 0.0], [0.0, 0.0, 11.837]], "sites_fractional": [["Ti", 0.7247, 0.1537, 0.5455], ["O", 0.7134, 0.4494, 0.2323], ["Ti", 0.255, 0.2549, 0.6091], ["Ti", 0.2339, 0.4932, 0.883], ["Si", 0.6174, 0.5213, 0.2964], ["O", 0.2725, 0.4023, 0.5713], ["O", 0.1224, 0.6231, 0.2149], ["Ti", 0.3358, 0.9914, 0.6399], ["Ti", 0.5586, 0.2851, 0.7133], ["O", 0.5568, 0.6846, 0.629], ["Ti", 0.0739, 0.9217, 0.6464], ["O", 0.1959, 0.0167, 0.722], ["O", 0.5027, 0.4531, 0.2672], ["O", 0.6429, 0.8676, 0.8016], ["O", 0.8605, 0.9538, 0.004], ["O", 0.6084, 0.6506, 0.2501], ["O", 0.9877, 0.0388, 0.7377], ["Si", 0.3748, 0.2459, 0.8863], ["O", 0.2983, 0.8964, 0.9627], ["O", 0.4173, 0.9612, 0.7777], ["O", 0.3499, 0.1328, 0.5825], ["Ti", 0.9167, 0.3633, 0.9596], ["O", 0.9424, 0.8478, 0.6205], ["Si", 0.8043, 0.8318, 0.0358], ["Si", 0.3713, 0.9929, 0.9019], ["O", 0.1387, 0.21, 0.5216], ["Ti", 0.8951, 0.7818, 0.4928], ["O", 0.403, 0.2893, 0.761], ["O", 0.3011, 0.4927, 0.1855], ["O", 0.8828, 0.8968, 0.3925], ["O", 0.3589, 0.6909, 0.6893], ["O", 0.3424, 0.5285, 0.4031], ["O", 0.8374, 0.4573, 0.8647], ["O", 0.6657, 0.8437, 0.038], ["Si", 0.1068, 0.1078, 0.435], ["O", 0.1189, 0.1525, 0.9578], ["O", 0.4786, 0.7683, 0.4171], ["Ti", 0.3991, 0.8046, 0.0463], ["Si", 0.2294, 0.5978, 0.1346], ["O", 0.7715, 0.1544, 0.4006], ["O", 0.2066, 0.6203, 0.554], ["O", 0.5706, 0.1351, 0.7586], ["Si", 0.2198, 0.6749, 0.6793], ["Si", 0.8878, 0.138, 0.754], ["O", 0.9715, 0.2309, 0.8102], ["Ti", 0.2884, 0.1952, 0.2485], ["O", 0.8058, 0.7348, 0.9391], ["O", 0.4795, 0.2436, 0.9737], ["Si", 0.8447, 0.4177, 0.2178], ["O", 0.6143, 0.2584, 0.5728], ["O", 0.0946, 0.9917, 0.509], ["O", 0.6646, 0.8971, 0.3007], ["O", 0.6928, 0.017, 0.6037], ["Ti", 0.1083, 0.1371, 0.8056], ["Ti", 0.5163, 0.1263, 0.0672], ["O", 0.6663, 0.1186, 0.0717], ["O", 0.8434, 0.186, 0.6351], ["O", 0.1768, 0.579, 0.7697], ["O", 0.075, 0.3725, 0.9714], ["O", 0.1941, 0.2509, 0.1392], ["Ti", 0.4838, 0.5856, 0.7536], ["O", 0.3189, 0.1197, 0.8899], ["O", 0.8488, 0.81, 0.1644], ["O", 0.3765, 0.5254, 0.8587], ["Ti", 0.7999, 0.0952, 0.9978], ["Si", 0.7227, 0.4832, 0.7948], ["O", 0.658, 0.3606, 0.8003], ["O", 0.8493, 0.0658, 0.2152], ["O", 0.512, 0.4693, 0.6749], ["O", 0.2089, 0.1025, 0.3419], ["O", 0.498, 0.9263, 0.5996], ["Ti", 0.0403, 0.5769, 0.3365], ["O", 0.191, 0.5629, 0.0081], ["Si", 0.2371, 0.5049, 0.4886], ["Si", 0.1597, 0.272, 0.01], ["O", 0.7642, 0.7051, 0.511], ["Si", 0.8726, 0.1651, 0.3087], ["O", 0.8707, 0.2886, 0.2534], ["Ti", 0.4413, 0.7871, 0.5621], ["O", 0.9155, 0.5023, 0.2979], ["O", 0.1472, 0.7896, 0.6912], ["O", 0.8827, 0.4369, 0.0884], ["Ti", 0.8101, 0.9209, 0.2648], ["O", 0.274, 0.3262, 0.9423], ["O", 0.4161, 0.1372, 0.1862], ["Ti", 0.592, 0.9862, 0.7166], ["O", 0.492, 0.7357, 0.9455], ["O", 0.4654, 0.8511, 0.1772], ["O", 0.8761, 0.2255, 0.0135], ["O", 0.4799, 0.0013, 0.9869], ["O", 0.1273, 0.4758, 0.4118], ["O", 0.7896, 0.1, 0.8409], ["O", 0.7513, 0.5177, 0.6645], ["Si", 0.3707, 0.4498, 0.2945], ["O", 0.9926, 0.1412, 0.3694], ["O", 0.3049, 0.8706, 0.5546], ["Ti", 0.5548, 0.7917, 0.2838], ["O", 0.308, 0.7066, 0.117], ["O", 0.333, 0.3203, 0.3224], ["O", 0.1829, 0.2538, 0.7446], ["Ti", 0.6474, 0.757, 0.9071], ["O", 0.636, 0.5223, 0.4323], ["O", 0.6351, 0.588, 0.8374], ["Ti", 0.6702, 0.5975, 0.5611], ["O", 0.9986, 0.6888, 0.4299]]}, "structure_after_r2scan": {"lattice_angstrom": [[12.266, 0.524, 0.207], [0.524, 11.344, 0.092], [0.207, 0.092, 12.049]], "sites_fractional": [["Ti", 0.7324, 0.1655, 0.5577], ["O", 0.7159, 0.4359, 0.2617], ["Ti", 0.2248, 0.2618, 0.5949], ["Ti", 0.2813, 0.49, 0.8661], ["Si", 0.6113, 0.5167, 0.3086], ["O", 0.2654, 0.4049, 0.5532], ["O", 0.1253, 0.5994, 0.1918], ["Ti", 0.3338, 0.0032, 0.6514], ["Ti", 0.5501, 0.303, 0.7223], ["O", 0.5722, 0.697, 0.6277], ["Ti", 0.0745, 0.921, 0.6463], ["O", 0.1929, 0.0243, 0.7187], ["O", 0.5058, 0.4477, 0.2792], ["O", 0.642, 0.8696, 0.8056], ["O", 0.8532, 0.9404, 0.0111], ["O", 0.6037, 0.6472, 0.2491], ["O", 0.9904, 0.041, 0.7394], ["Si", 0.3712, 0.2496, 0.8996], ["O", 0.3062, 0.9064, 0.97], ["O", 0.4169, 0.9412, 0.7761], ["O", 0.3402, 0.1514, 0.591], ["Ti", 0.9059, 0.3573, 0.9713], ["O", 0.9592, 0.8405, 0.6113], ["Si", 0.7966, 0.8192, 0.046], ["Si", 0.382, 0.9892, 0.8986], ["O", 0.1201, 0.2128, 0.509], ["Ti", 0.9004, 0.7804, 0.4909], ["O", 0.3976, 0.3354, 0.7968], ["O", 0.3212, 0.4778, 0.1653], ["O", 0.8444, 0.9009, 0.4065], ["O", 0.3716, 0.6938, 0.6687], ["O", 0.3262, 0.5318, 0.379], ["O", 0.8287, 0.4472, 0.8653], ["O", 0.6624, 0.8457, 0.0464], ["Si", 0.1078, 0.1, 0.4291], ["O", 0.13, 0.1484, 0.9496], ["O", 0.4856, 0.7802, 0.4133], ["Ti", 0.3937, 0.7972, 0.0518], ["Si", 0.236, 0.5816, 0.1146], ["O", 0.7856, 0.1703, 0.4155], ["O", 0.2125, 0.6356, 0.542], ["O", 0.5461, 0.1403, 0.7616], ["Si", 0.2391, 0.675, 0.6662], ["Si", 0.887, 0.1444, 0.762], ["O", 0.9626, 0.2354, 0.8209], ["Ti", 0.2922, 0.1812, 0.2472], ["O", 0.8002, 0.7199, 0.9503], ["O", 0.4617, 0.24, 0.9935], ["Si", 0.8424, 0.4169, 0.2225], ["O", 0.6158, 0.2717, 0.587], ["O", 0.1033, 0.9844, 0.5106], ["O", 0.6474, 0.9099, 0.2873], ["O", 0.7001, 0.0239, 0.6142], ["Ti", 0.1046, 0.1463, 0.8025], ["Ti", 0.5156, 0.1105, 0.0715], ["O", 0.6609, 0.1156, 0.0724], ["O", 0.8419, 0.1977, 0.6463], ["O", 0.2154, 0.5659, 0.7511], ["O", 0.0521, 0.3628, 0.0038], ["O", 0.1986, 0.2324, 0.1379], ["Ti", 0.4949, 0.6041, 0.7505], ["O", 0.3307, 0.1231, 0.8718], ["O", 0.8361, 0.7957, 0.1736], ["O", 0.4011, 0.5629, 0.8668], ["Ti", 0.7924, 0.0913, 0.9976], ["Si", 0.7207, 0.4738, 0.7952], ["O", 0.6529, 0.3545, 0.808], ["O", 0.8394, 0.0616, 0.2286], ["O", 0.5129, 0.4752, 0.6793], ["O", 0.2143, 0.0929, 0.3439], ["O", 0.5059, 0.9418, 0.5948], ["Ti", 0.0362, 0.578, 0.3127], ["O", 0.209, 0.5502, 0.9884], ["Si", 0.23, 0.5152, 0.4718], ["Si", 0.1541, 0.2666, 0.0162], ["O", 0.7879, 0.6875, 0.5157], ["Si", 0.8775, 0.1584, 0.3153], ["O", 0.8882, 0.2834, 0.2537], ["Ti", 0.455, 0.8017, 0.557], ["O", 0.9152, 0.5062, 0.2853], ["O", 0.1617, 0.7925, 0.6971], ["O", 0.8512, 0.4398, 0.0904], ["Ti", 0.7931, 0.917, 0.2698], ["O", 0.2589, 0.3258, 0.9485], ["O", 0.4176, 0.1079, 0.1903], ["Ti", 0.5898, 0.9905, 0.7123], ["O", 0.5017, 0.7399, 0.957], ["O", 0.45, 0.8498, 0.1775], ["O", 0.8693, 0.214, 0.0223], ["O", 0.4877, 0.999, 0.9743], ["O", 0.1199, 0.4896, 0.4091], ["O", 0.7907, 0.1032, 0.8442], ["O", 0.7471, 0.4978, 0.6633], ["Si", 0.3752, 0.4414, 0.2833], ["O", 0.997, 0.1152, 0.3613], ["O", 0.318, 0.8886, 0.5572], ["Ti", 0.55, 0.7991, 0.2758], ["O", 0.2991, 0.6999, 0.1089], ["O", 0.3395, 0.3092, 0.3125], ["O", 0.167, 0.268, 0.7369], ["Ti", 0.6488, 0.7582, 0.9158], ["O", 0.6251, 0.5313, 0.4413], ["O", 0.6374, 0.5922, 0.8325], ["Ti", 0.6823, 0.5967, 0.5602], ["O", 0.9992, 0.708, 0.3944]]}, "run_times": ["r²SCAN and HSE06 on the channel's crystal in our DFT code (8 atoms): 40 s on 16 vCPUs (AMD EPYC).", "melt, quench and vibrations of the glass with PET-MAD, 6 runs (105 atoms): 3,016 to 3,149 s each on 4 vCPUs (AMD EPYC).", "r²SCAN relaxation of the glass in our DFT code, 6 runs (105 atoms): 225 to 812 s each on 16 vCPUs (AMD EPYC, Intel Xeon).", "levels of the glass in our DFT code, once with HSE06 and twice with dielectric-dependent PBE0, 6 runs (105 atoms): 251 to 456 s each on 16 vCPUs (AMD EPYC, Intel Xeon).", "melt and quench of the insulator on the channel with PET-MAD, 10 runs (230 atoms): 856 to 1,502 s each on 16 vCPUs (AMD EPYC).", "r²SCAN relaxation of the stack in our DFT code, 10 runs (230 atoms): 197 to 857 s each on 16 vCPUs (AMD EPYC, Intel Xeon)."]}